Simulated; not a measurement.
{"formula": "Ba3Zn2In", "space_group": "P4/mmm", "property": "electric field gradients and quadrupole couplings", "method": {"name": "r²SCAN", "program": "dft", "known_error": "In our tests on 74 crystals, 83 quadrupole couplings of various elements lay typically 10% from the measured ones, and within 25% four times in five, though small ones can be far off."}, "notes": ["The gradients are for atoms at rest. Vzz is the tensor's principal value of largest size. A coupling is the size of eQVzz/h, for the isotope's tabulated quadrupole moment Q (Stone, IAEA, INDC(NDS)-0833, 2021). A site's number counts its element's sites in the structure's order.", "Spin–orbit coupling is left out, which can move the gradients at and beside In. In our tests it moved some heavy elements' by next to nothing, and Bi's in Bi₂Se₃ by over half."], "structure": {"cell": {"a": 4.139, "c": 12.447}, "sites": [["Ba", "1a", 0, 0, 0], ["Ba", "2g", 0, 0, 0.3249], ["Zn", "2h", 0.5, 0.5, 0.1634], ["In", "1d", 0.5, 0.5, 0.5]], "relaxed_in": "r²SCAN", "starting_structure": "a calculated one from the Alexandria database"}, "values": {"sites": {"Ba1": {"Vzz_1e21_V_per_m2": null}, "Ba2": {"Vzz_1e21_V_per_m2": 0.39, "asymmetry": 0.0, "isotope": "137Ba", "quadrupole_coupling_size_MHz": 2.24, "highest_NQR_line_MHz": 1.12}, "Zn": {"Vzz_1e21_V_per_m2": 0.7, "asymmetry": 0.0, "isotope": "67Zn", "quadrupole_coupling_size_MHz": 2.06, "highest_NQR_line_MHz": 0.618}, "In": {"Vzz_1e21_V_per_m2": -6.11, "asymmetry": 0.0, "Vzz_axis": "along c", "isotope": "115In", "quadrupole_coupling_size_MHz": 114, "highest_NQR_line_MHz": 19.0}}}, "ground_state": {"method": "r²SCAN", "program": "dft", "energy_above_hull_meV_per_atom": 56, "magnetic_order": "none"}, "notes_on_the_results": {"notes": ["In 10²¹ V/m², Vzz comes out as +0.18 (asymmetry 0.00) at Ba1. That isn't given as a value, since it changes much with the k-points.", "By Löwdin's projections, In's p orbital along the axis of Vzz holds 0.79 electrons, and the two across it 0.62 each on average. These counts move charge from anions to cations, so they compare only between sites with like neighbours, and to about 0.03 electron. In our tests an imbalance of under 0.2 electron followed the gradient poorly.", "At Ba2 and Zn, a coarser mesh of k-points may change the gradient by up to a quarter, or by 0.04 × 10²¹ V/m² where it is small."]}, "run_times": {"this_property": ["r²SCAN single point with electric field gradients (6 atoms, 1,960 k-points): 8 s on 16 vCPUs (AMD EPYC).", "r²SCAN single point with electric field gradients (6 atoms, 864 k-points): 16 s on 4 vCPUs (AMD EPYC).", "r²SCAN single point (6 atoms, 432 k-points): 14 s on 4 vCPUs (AMD EPYC).", "Together these used 4.1 vCPU-minutes."]}}